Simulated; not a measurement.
{"material": "amorphous SiO₂/largely crystalline HfO₂ with an oxide layer of 50% Dy and 50% Lu", "family": "dipole layers between amorphous silica and largely crystalline hafnia", "design": {"dopant": "Lu", "codopant": "Dy", "share": 50}, "added_cations_1e14_per_cm2": {"Dy": 3.63, "Lu": 3.63}, "method": "Learned potentials made this structure. NEP89 quenched the two films, and PET-MAD relaxed them, and then, with every mass set to 25 u, melted the middle of the stack at 5000 K, held it at 3200 K for 4.5 ps, cooled it to 1400 K in 9 ps and then to 100 K, and relaxed it. r²SCAN in our DFT code at 500 eV (PAW, Γ point, dipole correction) then relaxed it for up to 12 steps, towards 0.12 eV/Å. Atoms tagged 0 stayed where the potentials put them, and those tagged 2 moved as one body. The undoped stacks' and crystalline oxides' values were calculated beforehand in our DFT code, with the same PAW files. A threshold shift is the vacuum step of a blank, which is the same stack with a layer of HfO₂, less this stack's. The learned potential is poor for open 4f shells, so it melted Y in place of Dy, and only the DFT relaxation tells the two apart. There Dy is trivalent, with its 4f electrons held in the core, so their levels are left out of the gap.", "check_against_measurements": "This method missed its check: for six elements, differences between mean shifts were 0.32 V off, where 0.25 was allowed and predicting no change gives 0.44. That supports a large change's direction, and not its size. The other quantities are unchecked. Measured with Dy alone, in other stacks: about −0.25 V from a 1 nm cap, of which an unknown share reached the interface (Van Elshocht et al., Journal of Vacuum Science and Technology B 27, 209, 2009). No measured shift was compared for Lu.", "limits": "There is no silicon channel, gate metal or fixed charge, and the layer was put at the interface by hand. The potentials have no explicit long-range electrostatics. PET-MAD's energies favour large dipoles more than r²SCAN's do, so it probably exaggerates differences between layers. The slab's free faces can set its gap. The melt's height is fixed by an assumed volume for each oxide, which the added thickness mostly repeats.", "note": "This is one small glass. Its step scatters from glass to glass by 0.6 to 1.2 V, depending on the layer, so only the mean of many is a prediction. A state's shares are as our DFT code divides it among the atoms, and another division would give other shares.", "caution": "Some of these results are doubtful; see the notes after them.", "zero_of_the_shifts": "The blank only adds HfO₂ to HfO₂, which should shift nothing, yet its vacuum step lies 0.26 ± 0.05 V from that of the stack with no layer, for an unknown cause. So the zero of these shifts is unsure by about that much, and those from the blank were mostly more negative than the measured ones.", "threshold_shift_of_all_cells_V": {"mean": -0.386, "standard_error": 0.072, "cells": 128, "mean_from_the_stack_with_no_layer": -0.121}, "r2SCAN": {"vacuum_step_hafnia_less_silica_eV": -1.691, "slab_gap_eV": 3.977, "highest_filled_state_shares": {"O": 0.91, "Si": 0.03, "Hf": 0.0, "Dy": 0.0, "Lu": 0.06}, "lowest_empty_state_shares": {"O": 0.55, "Si": 0.02, "Hf": 0.21, "Dy": 0.06, "Lu": 0.16}, "threshold_shift_V": 0.031, "largest_force_left_eV_per_angstrom": 0.117, "dopants": {"Dy": {"effective_coordination_number": 5.69, "oxygen_bond_angstrom": 2.302, "share_of_its_oxygens_on_Si": 0.62, "share_of_its_oxygens_on_Hf": 0.52}, "Lu": {"effective_coordination_number": 4.64, "oxygen_bond_angstrom": 2.171, "share_of_its_oxygens_on_Si": 0.74, "share_of_its_oxygens_on_Hf": 0.37}}, "Si_O_Si_bridges": 38, "oxygens_on_one_Si": 20, "O_O_bonds": 0}, "structure_from_the_learned_potentials": {"cell_angstrom": [10.5, 10.5, 29.0], "elements": "O O O O O O Si O O O O Si O Si O O O O O O Si Si O O O Si O O Si Si O O Si O O O Si Si O O O Si O Si O Si O O O O O Si Si Si O O Si Si O Si O Si O Si O O O Si O O O Si O Hf Hf O O Hf O Hf Hf O O Hf O O Hf O O O O O Hf Hf Hf O O O O O O Hf O Hf O O O Hf O Hf O Hf Hf Hf O O Hf O O O O O O Hf O O O O O O O O Hf O O O Hf Hf O O Hf Hf O O Dy Dy Lu O Lu Lu O O O Lu O O Dy O O O O O O Dy", "tags": "01110010100100101010101110010100001011001011010001100111001001001101110112221122112222222111111122212222122211122111112121111222112112212122211111111111111111111111", "positions_angstrom": [[5.513, 0.102, 5.539], [9.467, 0.657, 9.735], [10.376, 5.701, 11.857], [6.089, 7.051, 10.448], [1.048, 9.253, 6.302], [4.401, 6.578, 8.427], [4.363, 3.75, 9.724], [0.268, 1.223, 5.498], [6.237, 8.495, 15.967], [9.171, 1.807, 7.484], [7.974, 6.078, 5.37], [6.883, 9.706, 15.073], [6.774, 4.021, 6.348], [9.333, 6.546, 8.111], [8.517, 9.514, 11.382], [2.059, 8.61, 8.616], [6.084, 5.28, 12.576], [5.366, 3.629, 8.429], [9.295, 6.66, 9.718], [2.837, 3.448, 8.989], [5.096, 7.698, 9.342], [8.251, 4.642, 6.148], [4.293, 5.212, 10.604], [8.077, 4.667, 11.038], [8.271, 10.461, 15.496], [6.03, 10.327, 8.553], [4.247, 4.987, 6.385], [6.684, 0.218, 9.97], [10.263, 1.562, 8.636], [2.32, 8.126, 10.126], [8.074, 7.434, 7.557], [4.642, 2.486, 6.13], [9.298, 1.867, 5.864], [9.106, 3.44, 5.426], [10.275, 10.198, 17.874], [2.879, 0.58, 6.038], [8.668, 8.668, 12.722], [1.418, 5.609, 11.49], [4.71, 0.629, 8.012], [7.489, 8.835, 5.443], [5.801, 0.412, 15.072], [4.408, 0.924, 6.422], [1.825, 6.586, 10.253], [0.505, 2.646, 15.462], [7.22, 0.104, 7.499], [5.254, 3.55, 14.98], [5.75, 8.758, 8.316], [9.016, 5.047, 7.537], [2.831, 7.26, 6.482], [1.816, 1.53, 10.966], [1.779, 8.841, 11.511], [1.318, 0.357, 6.418], [1.547, 7.996, 7.209], [1.722, 2.913, 10.126], [2.194, 6.125, 12.822], [1.767, 4.065, 11.277], [7.268, 7.373, 6.123], [4.265, 6.544, 6.805], [8.392, 7.106, 12.303], [5.257, 3.793, 6.817], [1.049, 0.831, 7.955], [5.243, 6.15, 11.544], [5.643, 7.14, 6.163], [7.098, 10.354, 5.887], [5.026, 2.811, 10.836], [3.926, 8.36, 10.271], [0.276, 7.023, 7.491], [8.154, 0.441, 10.697], [7.324, 8.841, 13.722], [0.306, 2.917, 9.323], [8.124, 0.929, 5.226], [8.937, 5.977, 11.168], [9.23, 4.591, 20.124], [0.452, 1.852, 23.344], [0.452, 7.107, 23.342], [5.705, 3.006, 23.765], [4.14, 7.674, 17.949], [2.14, 3.754, 18.132], [9.206, 8.257, 23.767], [9.203, 9.692, 22.238], [0.342, 0.6, 19.588], [9.236, 7.103, 19.735], [2.197, 8.255, 23.768], [7.452, 7.109, 23.347], [7.452, 0.603, 21.757], [3.951, 0.603, 21.755], [2.202, 4.441, 22.245], [5.702, 8.256, 23.774], [9.202, 5.815, 23.715], [5.833, 4.725, 19.999], [2.094, 9.525, 16.401], [7.618, 4.549, 18.118], [2.916, 8.055, 13.215], [2.436, 7.64, 17.101], [9.06, 8.559, 18.351], [5.838, 1.891, 19.903], [7.456, 3.329, 21.95], [3.952, 5.854, 21.76], [0.455, 5.846, 21.762], [4.482, 0.087, 17.699], [0.454, 3.32, 21.953], [3.952, 7.105, 23.346], [5.699, 0.565, 23.712], [2.201, 9.69, 22.237], [9.181, 9.8, 20.123], [0.452, 8.57, 21.944], [2.205, 5.813, 23.716], [5.704, 4.446, 22.241], [5.634, 3.025, 16.498], [4.083, 0.775, 19.566], [7.08, 7.437, 18.513], [5.702, 9.694, 22.243], [9.206, 4.444, 22.244], [7.525, 5.864, 19.651], [5.616, 9.83, 19.976], [3.832, 2.868, 14.594], [7.492, 0.675, 19.642], [2.685, 7.274, 15.028], [2.2, 3.002, 23.773], [7.523, 9.893, 18.082], [3.952, 3.328, 21.956], [9.131, 1.83, 19.93], [1.993, 4.666, 19.942], [5.69, 8.854, 17.991], [2.454, 5.389, 16.932], [9.201, 0.562, 23.71], [3.953, 8.577, 21.957], [0.452, 0.596, 21.759], [8.047, 5.543, 15.219], [0.73, 2.404, 18.777], [7.451, 5.855, 21.763], [7.516, 2.066, 18.01], [9.265, 3.24, 18.487], [9.202, 3.004, 23.77], [5.7, 5.814, 23.715], [1.852, 2.476, 16.395], [7.452, 1.859, 23.34], [0.44, 5.973, 19.665], [7.451, 8.577, 21.956], [2.201, 0.56, 23.709], [3.951, 1.855, 23.341], [5.871, 3.34, 18.528], [2.247, 10.454, 19.935], [1.165, 7.491, 18.646], [3.502, 0.703, 15.642], [10.486, 9.804, 15.66], [6.782, 3.257, 11.903], [0.029, 4.844, 17.916], [7.49, 1.947, 15.794], [1.158, 0.281, 12.464], [0.594, 4.174, 14.853], [10.051, 9.134, 13.471], [9.794, 7.797, 16.553], [9.843, 5.68, 15.984], [9.574, 2.682, 16.339], [6.56, 3.061, 14.139], [6.524, 6.569, 14.342], [0.528, 1.338, 14.466], [4.946, 5.146, 15.059], [2.759, 10.023, 13.726], [8.042, 1.582, 11.788], [3.798, 2.708, 18.627], [4.652, 7.288, 12.655], [2.718, 4.966, 14.748]]}, "structure_after_r2SCAN": {"cell_angstrom": [10.5, 10.5, 29.0], "elements": "O O O O O O Si O O O O Si O Si O O O O O O Si Si O O O Si O O Si Si O O Si O O O Si Si O O O Si O Si O Si O O O O O Si Si Si O O Si Si O Si O Si O Si O O O Si O O O Si O Hf Hf O O Hf O Hf Hf O O Hf O O Hf O O O O O Hf Hf Hf O O O O O O Hf O Hf O O O Hf O Hf O Hf Hf Hf O O Hf O O O O O O Hf O O O O O O O O Hf O O O Hf Hf O O Hf Hf O O Dy Dy Lu O Lu Lu O O O Lu O O Dy O O O O O O Dy", "tags": "01110010100100101010101110010100001011001011010001100111001001001101110112221122112222222111111122212222122211122111112121111222112112212122211111111111111111111111", "positions_angstrom": [[5.513, 0.102, 5.539], [9.49, 0.6, 9.704], [10.438, 5.557, 11.769], [6.147, 6.973, 10.381], [1.048, 9.253, 6.302], [4.401, 6.578, 8.427], [4.358, 3.7, 9.707], [0.268, 1.223, 5.498], [6.257, 8.25, 15.725], [9.171, 1.807, 7.484], [7.974, 6.078, 5.37], [6.904, 9.486, 14.862], [6.774, 4.021, 6.348], [9.333, 6.546, 8.111], [8.518, 9.31, 11.188], [2.059, 8.61, 8.616], [6.206, 5.112, 12.418], [5.366, 3.629, 8.429], [9.324, 6.625, 9.708], [2.837, 3.448, 8.989], [5.131, 7.671, 9.336], [8.251, 4.642, 6.148], [4.309, 5.153, 10.571], [8.188, 4.477, 10.869], [8.301, 10.206, 15.303], [6.03, 10.327, 8.553], [4.247, 4.987, 6.385], [6.692, 0.216, 9.966], [10.263, 1.562, 8.636], [2.336, 7.985, 10.063], [8.074, 7.434, 7.557], [4.642, 2.486, 6.13], [9.298, 1.867, 5.864], [9.106, 3.44, 5.426], [10.293, 9.918, 17.614], [2.879, 0.58, 6.038], [8.676, 8.479, 12.542], [1.473, 5.485, 11.367], [4.71, 0.629, 8.012], [7.489, 8.835, 5.443], [5.834, 0.195, 14.847], [4.408, 0.924, 6.422], [1.849, 6.434, 10.094], [0.558, 2.4, 15.191], [7.22, 0.104, 7.499], [5.28, 3.346, 14.773], [5.75, 8.758, 8.316], [9.016, 5.047, 7.537], [2.831, 7.26, 6.482], [1.876, 1.398, 10.842], [1.76, 8.651, 11.44], [1.318, 0.357, 6.418], [1.547, 7.996, 7.209], [1.761, 2.824, 10.097], [2.272, 6.05, 12.653], [1.844, 3.93, 11.29], [7.268, 7.373, 6.123], [4.265, 6.544, 6.805], [8.416, 6.896, 12.216], [5.257, 3.793, 6.817], [1.049, 0.831, 7.955], [5.332, 6.036, 11.467], [5.643, 7.14, 6.163], [7.098, 10.354, 5.887], [5.0, 2.718, 10.79], [3.936, 8.249, 10.303], [0.276, 7.023, 7.491], [8.192, 0.309, 10.659], [7.326, 8.653, 13.504], [0.31, 2.896, 9.353], [8.124, 0.929, 5.226], [8.998, 5.805, 11.079], [9.263, 4.269, 19.84], [0.483, 1.516, 23.051], [0.483, 6.771, 23.049], [5.736, 2.669, 23.472], [4.157, 7.383, 17.732], [2.174, 3.467, 17.855], [9.237, 7.921, 23.474], [9.234, 9.356, 21.945], [0.384, 0.3, 19.306], [9.258, 6.772, 19.434], [2.228, 7.919, 23.475], [7.483, 6.772, 23.054], [7.482, 0.267, 21.464], [3.982, 0.267, 21.462], [2.233, 4.105, 21.952], [5.734, 7.92, 23.481], [9.234, 5.478, 23.422], [5.866, 4.408, 19.723], [2.145, 9.304, 16.22], [7.657, 4.232, 17.84], [3.03, 7.926, 13.072], [2.456, 7.41, 16.883], [9.092, 8.257, 18.082], [5.868, 1.569, 19.636], [7.486, 2.993, 21.657], [3.983, 5.518, 21.467], [0.486, 5.51, 21.469], [4.539, -0.213, 17.441], [0.485, 2.984, 21.66], [3.982, 6.769, 23.053], [5.73, 0.229, 23.419], [2.232, 9.354, 21.944], [9.223, 9.477, 19.84], [0.483, 8.234, 21.651], [2.236, 5.476, 23.423], [5.735, 4.109, 21.948], [5.653, 2.751, 16.259], [4.11, 0.465, 19.284], [7.105, 7.117, 18.231], [5.733, 9.357, 21.95], [9.237, 4.107, 21.951], [7.556, 5.542, 19.356], [5.651, 9.509, 19.704], [3.854, 2.703, 14.366], [7.522, 0.363, 19.357], [2.74, 7.088, 14.841], [2.231, 2.666, 23.48], [7.556, 9.576, 17.818], [3.984, 2.992, 21.663], [9.165, 1.514, 19.651], [2.027, 4.355, 19.662], [5.718, 8.543, 17.752], [2.452, 5.127, 16.66], [9.232, 0.226, 23.418], [3.984, 8.24, 21.664], [0.482, 0.26, 21.466], [8.165, 5.264, 15.014], [0.771, 2.104, 18.502], [7.482, 5.519, 21.47], [7.552, 1.755, 17.736], [9.302, 2.926, 18.216], [9.234, 2.668, 23.477], [5.731, 5.478, 23.422], [1.881, 2.168, 16.137], [7.484, 1.523, 23.047], [0.47, 5.667, 19.388], [7.482, 8.241, 21.663], [2.232, 0.224, 23.416], [3.982, 1.519, 23.048], [5.898, 3.018, 18.273], [2.279, 10.133, 19.651], [1.175, 7.218, 18.418], [3.561, 0.497, 15.438], [10.543, 9.586, 15.437], [6.851, 3.092, 11.746], [0.082, 4.54, 17.653], [7.547, 1.718, 15.516], [1.178, 0.11, 12.288], [0.695, 3.915, 14.584], [10.049, 8.937, 13.284], [9.877, 7.552, 16.282], [9.979, 5.434, 15.717], [9.636, 2.424, 16.071], [6.582, 2.865, 13.928], [6.63, 6.358, 14.203], [0.521, 1.108, 14.195], [5.02, 4.946, 14.883], [2.786, 9.872, 13.587], [8.121, 1.378, 11.826], [3.814, 2.385, 18.353], [4.783, 7.124, 12.626], [2.796, 4.784, 14.484]]}, "notes_on_the_results": {"known_limit": "Where our DFT code holds a lanthanide's 4f shell in the core, it uses pslibrary's PAW files with an added f projector. That projector was set by agreement with VASP, so a repeat in VASP isn't wholly independent. "}, "run_times": ["melt and quench of 2 cells with the learned potential PET-MAD, 64 runs (164 atoms): 3,044 to 5,144 s each on 4 vCPUs (AMD EPYC).", "r²SCAN relaxation in our DFT code, 128 runs (164 atoms): 127 to 1,263 s each on 16 vCPUs (AMD EPYC, Intel Xeon).", "HSE06 single point in our DFT code, 4 runs (164 atoms): 567 to 900 s each on 16 vCPUs (AMD EPYC)."]}